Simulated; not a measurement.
{"formula": "Rh5Zn2GaB2", "space_group": "P4/mbm", "property": "electric field gradients and quadrupole couplings", "method": {"name": "r²SCAN", "program": "dft", "known_error": "In our tests on 74 crystals, 83 quadrupole couplings of various elements lay typically 10% from the measured ones, and within 25% four times in five, though small ones can be far off."}, "notes": ["The gradients are for atoms at rest. Vzz is the tensor's principal value of largest size. A coupling is the size of eQVzz/h, for the isotope's tabulated quadrupole moment Q (Stone, IAEA, INDC(NDS)-0833, 2021). A site's number counts its element's sites in the structure's order."], "caution": "Some of these results are doubtful; see the notes after them.", "structure": {"cell": {"a": 9.279, "c": 2.863}, "sites": [["Rh", "2c", 0, 0.5, 0.5], ["Rh", "8j", 0.0743, 0.2131, 0.5], ["Zn", "4g", 0.1758, 0.6758, 0], ["Ga", "2a", 0, 0, 0], ["B", "4g", 0.3727, 0.8727, 0]], "relaxed_in": "r²SCAN", "starting_structure": "a calculated one from the Alexandria database"}, "values": {"sites": {"Rh1": {"Vzz_1e21_V_per_m2": -3.94, "asymmetry": 0.09}, "Rh2": {"Vzz_1e21_V_per_m2": 0.91, "asymmetry": 0.05}, "Zn": {"Vzz_1e21_V_per_m2": -1.59, "asymmetry": 0.62, "isotope": "67Zn", "quadrupole_coupling_size_MHz": 4.68, "highest_NQR_line_MHz": 1.32}, "Ga": {"Vzz_1e21_V_per_m2": 2.7, "asymmetry": 0.0, "Vzz_axis": "along c", "isotope": "69Ga", "quadrupole_coupling_size_MHz": 11.2, "highest_NQR_line_MHz": 5.58}, "B": {"Vzz_1e21_V_per_m2": 0.45, "asymmetry": 0.49, "isotope": "11B", "quadrupole_coupling_size_MHz": 0.438, "highest_NQR_line_MHz": 0.227}}}, "ground_state": {"method": "r²SCAN", "program": "dft", "energy_above_hull_meV_per_atom": 31, "magnetic_order": "none"}, "notes_on_the_results": {"notes": ["By Löwdin's projections, Ga's p orbital along the axis of Vzz holds 0.72 electrons, and the two across it 0.85 each on average. These counts move charge from anions to cations, so they compare only between sites with like neighbours, and to about 0.03 electron. In our tests an imbalance of under 0.2 electron followed the gradient poorly.", "At Rh1, Rh2, Zn and B, a coarser mesh of k-points may change the gradient by up to a quarter, or by 0.04 × 10²¹ V/m² where it is small."]}, "run_times": {"this_property": ["r²SCAN single point with electric field gradients, 2 runs (20 atoms): 17 s (750 k-points) and 17 s (352 k-points) on 16 vCPUs.", "r²SCAN single point (20 atoms, 352 k-points): 23 s on 16 vCPUs (Intel Xeon).", "Together these used 15 vCPU-minutes."]}}